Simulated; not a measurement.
{"formula": "La2AgAu", "space_group": "Pmc2_1", "property": "Bader charges", "method": {"name": "r²SCAN, with Bader's analysis of the density", "program": "our DFT code", "known_error": "In our tests on over 100 crystals, our DFT code's and VASP's mean charges of an element differed by 0.01 e in the median, and by about 0.3 e at most, in perchlorates, where our DFT code's match a calculation with all the electrons."}, "notes": ["A Bader charge is not an oxidation state: in a salt it's usually smaller, and in an alloy it also counts how the atoms share the space.", "Our own script averages the atoms' charges, and gives any maximum of the density on a bond between two like atoms of a non-metal or metalloid to those atoms.", "Electrons between the atoms, as in an electride, count as an atom's unless the density has a maximum there.", "The values leave out spin–orbit coupling."], "structure": {"cell": {"a": 4.916, "b": 5.941, "c": 7.693}, "sites": [["La", "2a", 0, 0.1011, 0], ["La", "2b", 0.5, 0.3801, 0.3697], ["Ag", "2a", 0, 0.3989, 0.6509], ["Au", "2b", 0.5, 0.1189, 0.7265]], "relaxed_in": "r²SCAN", "starting_structure": "a calculated one from the Open Quantum Materials Database"}, "values": {"mean_charges_e": {"La": 1.36, "Ag": -1.15, "Au": -1.58}, "mean_basin_volumes_Å3": {"La": 25.4, "Ag": 29.3, "Au": 32.3}}, "ground_state": {"method": "r²SCAN", "program": "our DFT code", "energy_above_hull_meV_per_atom": 0, "magnetic_order": "none"}, "run_times": {"this_property": ["Our DFT code, r²SCAN single point with Bader charges (8 atoms, 400 k-points): 82 s on 4 vCPUs (AMD EPYC)."]}}